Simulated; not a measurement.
{"formula": "CsLiCdP2O7", "space_group": "Pmc2_1", "property": "point defect", "of": {"defect": "O vacancy", "site": ["O", "4c", 0.1894, 0.4064, 0.8527]}, "method": {"name": "r²SCAN supercell at one k-point, searched from several starting structures in PBEsol, corrected for its size, and set against HSE06's band edges", "program": "VASP 6.6.1, with our DFT code for the band edges and the permittivity, and pydefect 0.10.1 for the correction", "known_error": "Seven anion vacancies' levels were 0.6 eV from measured ones on average; formation energies were 0.5 eV off for Schottky and Frenkel pairs, nearly all in halides, and a like calculation of neutral oxygen vacancies was 0.8 eV off."}, "notes": ["Only the nearest neighbours are listed, so longer bonds may be left out.", "The remaining notes are on the crystal's structure and ground state.", "The gap in r²SCAN is typically 20 to 30% too narrow, by our tests."], "caution": "Some of these results are doubtful; see the notes after them.", "structure": {"cell": {"a": 12.69, "b": 5.341, "c": 10.612}, "sites": [["Cs", "2a", 0, 0.0204, 0], ["Cs", "2b", 0.5, 0.4758, 0.2561], ["Li", "4c", 0.25, 0.479, 0.0134], ["Cd", "4c", 0.249, 0.0845, 0.7238], ["P", "4c", 0.1178, 0.4683, 0.2558], ["P", "4c", 0.3817, 0.0122, 0.498], ["O", "2a", 0, 0.4534, 0.8007], ["O", "2b", 0.5, 0.0637, 0.0414], ["O", "4c", 0.1202, 0.1848, 0.2571], ["O", "4c", 0.1379, 0.4106, 0.6278], ["O", "4c", 0.1894, 0.4064, 0.8527], ["O", "4c", 0.3123, 0.1735, 0.0694], ["O", "4c", 0.3594, 0.2746, 0.5469], ["O", "4c", 0.379, 0.0144, 0.8558]], "relaxed_in": "r²SCAN", "starting_structure": "a calculated one from the Materials Cloud three-dimensional crystals database, as copied in the data set Massive Atomic Diversity"}, "values": {"stable_charges": null, "transition_levels": null, "formation_energy_with_fermi_level_at_valence_band_top_eV": null, "formation_energy_with_fermi_level_in_mid_gap_eV": null}, "ground_state": {"method": "r²SCAN", "program": "our DFT code", "energy_above_hull_meV_per_atom": 0, "magnetic_order": "none"}, "notes_on_the_results": {"notes": ["Charges from +2 to 0 were calculated, in a supercell of 96 atoms whose images lie 10.7 Å apart. There, at one mean-value k-point, away from Γ, VASP relaxed nine defect structures with PBEsol, and then, with r²SCAN, the best at each charge that the defect held. A relaxation stops, often at its first step in the second functional, once it is predicted to gain under 4 meV more in the first or 8 meV in the second, and that gain is counted. One that runs out of steps may have up to 50 meV left. The size correction (after Kumagai and Oba) uses a static permittivity of 6.5 to 7.6 by axis. Of three sites it is on the one that is lowest at a charge of +2, by 1.38 and 1.95 eV in PBEsol. Its other charges were started only there, and on another site its levels may differ. Of the eight sites that O has, only three were calculated.", "The band edges are HSE06's, by our DFT code, 5.6 eV apart. Aligned by the mean electrostatic potential, HSE06's valence-band top lies 0.81 eV below r²SCAN's, and its conduction-band bottom 0.35 eV above r²SCAN's, whose gap is 4.47 eV with the supercell's settings. Unless it is said below, a deep level stays put while those edges move, so its depth changes by that edge's shift.", "The defect's levels aren't settled, since the perfect crystal itself may gain by the distortion that the defect sets off.", "What follows is what came out all the same, and none of it is settled. As the Fermi level rises through the gap, the defect's charge goes from +2 to 0. (+2/0) lies 2.24 eV above the valence-band top and 3.38 eV below the conduction-band bottom. It takes more than one electron at once (negative U), and there the charge +1 lies 0.83 eV higher.", "At a charge of +2, one O atom nearby moves 1.3 Å towards the site, and then has 2 P at 1.65 Å, while 4 other O atoms move 0.7 to 0.9 Å. At a charge of 0, one O atom nearby moves 2.6 Å, to lie between two empty sites, and then has 2 P at 1.63 Å, while 3 other O atoms move 1.6 to 2.4 Å.", "Formation energy, not settled: 0.91 eV with the Fermi level in mid-gap (−3.58 eV at the valence-band top and 0.91 eV at the conduction-band bottom), under the conditions of growth that favour the defect most, with a chemical potential, counted from the element at 0 K, of −3.27 eV for O, in equilibrium with solid Li₃PO₄ from the Materials Project, solid Cs₂CdP₂O₇ from the Materials Project, solid CdP₂ from the Materials Project and solid Cd₃P₂ from the Materials Project. Under the conditions that favour it least, it costs 2.17 eV more. Where the energy is below zero, the defect would form until it had moved the Fermi level.", "No run was made at a negative charge, since the search stops where PBEsol shows no level of the defect's own for more electrons, so such a state isn't ruled out."]}, "run_times": {"this_property": ["Our DFT code, r²SCAN single point (48 atoms, 16 k-points): 40 s on 4 vCPUs (AMD EPYC).", "Our DFT code, HSE06 single point with band energies (48 atoms, 8 k-points, bands at 1 k-point): 2.8 min on 32 vCPUs (AMD EPYC).", "Our DFT code, r²SCAN single point with band energies (48 atoms, 32 k-points, bands at 4 k-points): 22 s on 16 vCPUs (Intel Xeon).", "Our DFT code, r²SCAN DFPT Γ-point phonons, permittivity and Born charges with their ground state (48 atoms, 16 k-points, further k-points of its own for the field's response): 4.1 min on 16 vCPUs (AMD EPYC).", "pydefect, finite-size charge corrections, 9 runs: 2 to 3 s each on 4 vCPUs (AMD EPYC), summing to 22 s.", "Its runs, timed or not, include those on the perfect crystal, and any on an element, but not those behind its hull of competing phases."]}}